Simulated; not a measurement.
{"title": "On amorphous HfF₄, one Hf atom takes 1 CH₃ in exchange for the surface's halide", "sort": "ligand exchange", "process": "A model of a step in thermal atomic layer etching. Materials and reagents are varied systematically, so this pair needn't be a known or workable etch.", "surface": "amorphous HfF₄. The reacting atom is one of the top Hf atoms, chosen for its low coordination. It starts with 6 F as neighbours, of which 2 F are terminal.", "notation": "Each energy is that of its equation's right side less the left, so it's negative where energy is released. What isn't in square brackets is a gas.", "series": [{"series": "On fluorides and fluorinated surfaces, a metal atom takes 1 CH₃ in exchange for the surface's halide", "what_changes": "the surface", "here": "amorphous HfF₄"}, {"series": "On surfaces of HfF₄, a metal atom takes 1 CH₃ in exchange for the surface's halide", "what_changes": "the face or the site", "here": "amorphous HfF₄"}, {"series": "On amorphous HfF₄, one Hf atom takes 1 of an anionic ligand in exchange for the surface's halide", "what_changes": "the ligand", "here": "CH₃"}, {"series": "On amorphous HfF₄, one Hf atom takes one CH₃ after another", "what_changes": "their number", "here": 1}], "method": {"slab": "The slab is the lowest of 16 melts that were quenched within about 25 ps by the learned potential PET-MAD with D3(BJ). Both its sides were relaxed in r²SCAN+rVV10 before its lowest atoms were held. For this record DFT relaxed all but the 41 held atoms of the slab's 105 (Hf₂₁F₈₄), in a periodic cell of 11.80 by 11.80 Å at 90° (1.39 nm²) that is 30 Å high.", "dft": "Plane-wave PAW DFT in our DFT code, with a cutoff of 570 eV (around which the plane waves fade out), the Γ point alone, Gaussian smearing of 0.02 eV and a dipole correction. Each gas is one molecule in a box, at the same cutoff. Structures were converged on r²SCAN+rVV10's own forces, to 0.03 eV/Å unless a doubt says otherwise, by our optimiser, in which a learned potential only chooses the next point. Each energy is then a single point with a search for lower electronic states, magnetic ones included. The values in HSE06-D3(BJ), rev-vdW-DF2, RPBE and ωB97M-V are such single points on r²SCAN+rVV10's structures, and not those methods' own minima or saddles. RPBE has no dispersion term, so can put a state that dispersion binds, as it does a large adsorbed molecule, far too high.", "search": "Each changed surface was searched with the potential PET-MAD-S 1.6, learned from r²SCAN without spin, with D3(BJ) added, in 144 to 480 relaxations from random starts, short hot dynamics, ligands placed anew and hops of anions. Only forms in which every ligand is whole and bonded to the reacting atom, and no other metal atom has moved by over 1.6 Å, were counted. Those counts include a deeper search, from new starts and with more moves of anions, for the surface without its Hf atom and 4 F. Molecules' shapes and spins were searched with the learned potential OrbMol-v2. DFT relaxed the lowest one or few of each, and its own lowest is given. A lower form may exist."}, "known_errors": ["This sort missed our check against the temperatures at which chlorosilanes and TiCl₄ begin to etch fluoride powders, which tests only an order. Over 17 cases, the energy of an atom's whole removal from one flat face in r²SCAN+rVV10 put 28 of 38 like pairs (74%) in the measured order, where the mark was 75% and chance gives 50%. Those cases rest on seven slabs, and no other ligand or sort of surface was tested.", "A search with twice the effort and another seed led DFT to a form of one of the changed surfaces over 0.1 eV lower in 11 of 46 repeated cases (by up to 1.33 eV). Those repeats were made without any deeper search. On halides, slabs with 1.5 to 2.1 times the atoms changed 12 cases' energies by 0.076 eV on average (2.1% of their mean size), and by at most 0.22. VASP, on the same structures and where it found the same total moments, changed 26 cases' energies by 0.035 eV on average (1.3% of their mean size), and by at most 0.18. A finer k-mesh changed 24 cases' energies by 0.007 eV on average (0.2% of their mean size), and by at most 0.08.", "With two or more ligands on the atom, one search alone can miss a far lower form. ", "Molecules and crystals passed our check of the changes between like cases, against measured or tabulated enthalpies, which include the vibrations that these energies lack. r²SCAN+rVV10's mean errors, with their shares of the enthalpies' mean size, were 0.17 eV (5%) for 19 sublimations of halides, 0.10 eV (9%) for 13 gaseous dimers and adducts, 0.31 eV (33%) for 9 gas reactions that each exchange two to four F for Cl (half of it from InF₃ alone) and 0.33 eV (35%) for 4 reactions that form gaseous acetylacetonates. In the first two groups its values mostly lie above the enthalpies. On r²SCAN+rVV10's structures the four shares were 4, 8, 50 and 52% in HSE06-D3(BJ); 11, 10, 39 and 46% in rev-vdW-DF2; 43, 42, 41 and 53% in RPBE; 4, 5, 35 and 24% in ωB97M-V.", "Energies are electronic ones, extrapolated to no smearing, with no zero-point, thermal or entropy terms and no spin–orbit coupling. They hold for this slab and coverage, and the slab's size wasn't varied for this case.", "These are differences between minima. No barrier was calculated, nor any decomposition of the ligands, and each gas is the one written molecule, though some would condense or form larger ones."], "doubts": ["An amorphous surface has many unlike sites, and this is one site of one small model."], "values": [{"quantity": "energy to take up the last ligand from its acid", "definition": "[the starting surface] + CH₄ → [the surface with 1 CH₃ on its Hf atom and 1 F fewer] + HF", "eV": {"r²SCAN+rVV10": 2.37, "HSE06-D3(BJ)": 2.22, "rev-vdW-DF2": 2.3, "RPBE": 2.4, "ωB97M-V": 2.27}, "agreement": "The 4 methods with dispersion agree on the sign, and span 0.15 eV, or 6% of r²SCAN+rVV10's value. RPBE, without dispersion, has the same sign as r²SCAN+rVV10."}, {"quantity": "energy for the atom to leave with its ligands", "definition": "[the surface with 1 CH₃ on its Hf atom and 1 F fewer] → [the surface without its Hf atom and 4 F] + HfF₃(CH₃)", "eV": {"r²SCAN+rVV10": 2.91, "HSE06-D3(BJ)": 2.66, "rev-vdW-DF2": 2.13, "ωB97M-V": 2.99}}, {"quantity": "energy for the atom to leave as its plain halide", "definition": "[the starting surface] → [the surface without its Hf atom and 4 F] + HfF₄", "eV": {"r²SCAN+rVV10": 3.0, "HSE06-D3(BJ)": 2.72, "rev-vdW-DF2": 2.23, "ωB97M-V": 3.05}}, {"quantity": "energy of the whole removal from this site", "definition": "[the starting surface] + CH₄ → [the surface without its Hf atom and 4 F] + HfF₃(CH₃) + HF", "eV": {"r²SCAN+rVV10": 5.27, "HSE06-D3(BJ)": 4.87, "rev-vdW-DF2": 4.43, "RPBE": 2.91, "ωB97M-V": 5.26}, "agreement": "The 4 methods with dispersion agree on the sign, and span 0.84 eV, or 16% of r²SCAN+rVV10's value. RPBE, without dispersion, has the same sign as r²SCAN+rVV10."}, {"quantity": "energy to take up the last ligand from another reagent", "definition": "[the starting surface] + Al(CH₃)₃ → [the surface with 1 CH₃ on its Hf atom and 1 F fewer] + AlF(CH₃)₂", "eV": {"r²SCAN+rVV10": 0.2, "HSE06-D3(BJ)": 0.18, "rev-vdW-DF2": 0.2, "RPBE": 0.34, "ωB97M-V": 0.16}, "agreement": "The 4 methods with dispersion agree on the sign, and span 0.04 eV, or 20% of r²SCAN+rVV10's value. RPBE, without dispersion, has the same sign as r²SCAN+rVV10."}, {"quantity": "energy of the whole removal from this site by that reagent", "definition": "[the starting surface] + Al(CH₃)₃ → [the surface without its Hf atom and 4 F] + HfF₃(CH₃) + AlF(CH₃)₂", "eV": {"r²SCAN+rVV10": 3.1, "HSE06-D3(BJ)": 2.83, "rev-vdW-DF2": 2.33, "ωB97M-V": 3.14}}], "states": {"about": "All of these are r²SCAN+rVV10's, unless a key names another method. An atom's number is its place in the cell, and a bonded neighbour is any atom within about 1.3 times the sum of the covalent radii. A slab's gap and edges are those of the whole thin slab at its k-points, surface states and underside included, so they aren't the material's own. Where a molecule has no bound empty level, its LUMO is a state of its box. The dipole is the whole cell's, and is positive where its positive end is on top. Numbers differ from state to state. Positions are those of the reacting atom, its ligands and their bonded neighbours, or of the atoms around a vacancy, with the vacuum along +z.", "each": [{"state": "the starting surface", "formula": "Hf₂₁F₈₄", "bonded_neighbours_Å": {"Hf101": "F58 1.88, F29 1.88, F81 2.06, F43 2.08, F40 2.08, F64 2.14"}, "bonds_that_tie_it_to_the_surface_Å": {"Hf101": [2.06, 2.08, 2.08, 2.14]}, "bader_charges_e": {"Hf101": 2.89}, "gap_eV": {"r²SCAN+rVV10": 6.51, "HSE06-D3(BJ)": 8.09}, "band_edges_from_the_vacuum_eV": {"r²SCAN+rVV10": {"highest_filled": -10.42, "lowest_empty": -3.9}, "HSE06-D3(BJ)": {"highest_filled": -11.54, "lowest_empty": -3.45}}, "dipole_e_Å": 0.31, "positions_Å": "F29 11.54 6.23 16.30; F40 10.16 8.56 15.70; F43 10.86 7.35 13.63; F58 8.60 5.91 16.45; F64 8.46 6.97 13.86; F81 10.44 4.86 14.20; Hf101 9.96 6.53 15.32"}, {"state": "the surface with 1 CH₃ on its Hf atom and 1 F fewer", "formula": "Hf₂₁CH₃F₈₃", "other_starts_relaxed_by_dft_lie_higher_by_eV": [0.02, 0.04, 0.42], "bonded_neighbours_Å": {"Hf100": "F29 1.88, F58 2.06, F40 2.08, F43 2.12, F64 2.17, C105 2.17"}, "bonds_that_tie_it_to_the_surface_Å": {"Hf100": [2.06, 2.08, 2.12, 2.17]}, "ligands'_bonds_to_metal_atoms_Å": ["CH₃: C105–Hf100 2.17"], "rise_from_its_starting_place_Å": 0.03, "bader_charges_e": {"Hf100": 2.75, "C105": -0.58, "sum over the ligands": -0.5}, "gap_eV": {"r²SCAN+rVV10": 3.88, "HSE06-D3(BJ)": 5.02}, "band_edges_from_the_vacuum_eV": {"r²SCAN+rVV10": {"highest_filled": -7.63, "lowest_empty": -3.75}, "HSE06-D3(BJ)": {"highest_filled": -8.31, "lowest_empty": -3.29}}, "dipole_e_Å": 0.43, "positions_Å": "F29 11.48 6.14 16.43; F40 10.21 8.56 15.73; F43 10.83 7.40 13.61; F58 10.44 4.86 14.22; F64 8.46 6.93 13.86; Hf100 9.99 6.53 15.35; C105 8.33 6.03 16.66; H106 8.68 5.87 17.68; H107 7.57 6.83 16.68; H108 7.80 5.12 16.35"}, {"state": "CH₄", "formula": "CH₄", "bonded_neighbours_Å": {"H1": "C2 1.09"}, "bader_charges_e": {"H1": -0.01, "C2": 0.02}}, {"state": "HF", "formula": "HF", "bonded_neighbours_Å": {"H1": "F2 0.92"}, "bader_charges_e": {"H1": 0.72, "F2": -0.72}}, {"state": "the surface without its Hf atom and 4 F", "formula": "Hf₂₀F₈₀", "other_starts_relaxed_by_dft_lie_higher_by_eV": [0.06, 0.06, 0.12, 0.28], "bonded_neighbours_Å": {"F39": "Hf86 2.06, Hf93 2.19", "F60": "Hf91 1.89", "Hf86": "F40 1.87, F39 2.06, F75 2.07, F38 2.09, F29 2.10, F41 2.11, F4 2.19", "Hf85": "F17 2.03, F23 2.03, F69 2.04, F49 2.05, F10 2.07, F77 2.08, F63 2.14", "Hf91": "F60 1.89, F30 1.95, F72 2.06, F28 2.10, F66 2.12, F59 2.15, F26 2.18", "F54": "Hf88 1.89", "F77": "Hf85 2.08, Hf99 2.17", "Hf88": "F34 1.89, F54 1.89, F79 2.11, F19 2.13, F64 2.19, F72 2.19, F8 2.30"}, "gap_eV": {"r²SCAN+rVV10": 6.17, "HSE06-D3(BJ)": 7.77}, "dipole_e_Å": 0.2, "positions_Å": "F39 10.83 -3.71 14.05; F54 17.35 -6.09 15.37; F60 8.37 -4.95 13.74; F77 12.93 -8.37 13.70; Hf85 11.38 -7.84 12.42; Hf86 11.46 -1.85 14.67; Hf88 15.67 -5.58 14.66; Hf91 7.07 -4.49 12.45"}, {"state": "HfF₃(CH₃)", "formula": "HfCH₃F₃", "bonded_neighbours_Å": {"Hf1": "F2 1.89, F3 1.89, F4 1.89, C5 2.18"}, "bader_charges_e": {"Hf1": 2.62, "F2": -0.7, "F3": -0.7, "F4": -0.7, "C5": -0.54}, "homo_lumo_gap_eV": {"r²SCAN+rVV10": 6.2, "HSE06-D3(BJ)": 7.24}, "positions_Å": "Hf1 7.92 9.07 7.58; F2 6.44 9.15 6.41; F3 8.01 10.57 8.73; F4 9.55 8.76 6.68; C5 7.58 7.34 8.86; H6 6.64 7.43 9.41; H7 7.55 6.42 8.28; H8 8.38 7.23 9.60"}, {"state": "HfF₄", "formula": "HfF₄", "bonded_neighbours_Å": {"Hf1": "F5 1.89, F2 1.89, F4 1.89, F3 1.89"}, "bader_charges_e": {"Hf1": 2.78, "F5": -0.69}}, {"state": "Al(CH₃)₃", "formula": "AlC₃H₉", "bonded_neighbours_Å": {"Al1": "C2 1.95, C10 1.95, C6 1.95"}, "bader_charges_e": {"Al1": 2.35, "C10": -0.75}}, {"state": "AlF(CH₃)₂", "formula": "AlC₂H₆F", "bonded_neighbours_Å": {"Al1": "F2 1.66, C3 1.94, C7 1.94"}, "bader_charges_e": {"Al1": 2.41, "F2": -0.89, "C7": -0.77}}]}, "run_times": ["r²SCAN+rVV10 relaxation in our DFT code, with the learned potential PET-MAD choosing the steps, 15 runs (100 to 108 atoms): 50 to 180 s each on 16 vCPUs (AMD EPYC, Intel Xeon).", "r²SCAN+rVV10 single point in our DFT code, with a search for lower electronic states, 15 runs (100 to 108 atoms): 89 to 973 s each on 16 vCPUs (AMD EPYC, Intel Xeon).", "search for low forms with the learned potential PET-MAD and D3(BJ), 5 runs (100 to 108 atoms): 823 to 3,853 s each on 16 vCPUs (AMD EPYC, Intel Xeon).", "search for low forms with the learned potential PET-MAD and D3(BJ) (105 atoms): 1,984 s on 32 vCPUs (AMD EPYC).", "rev-vdW-DF2 single point in our DFT code, with a search for lower electronic states, 4 runs (100 to 108 atoms): 50 to 147 s each on 16 vCPUs (AMD EPYC, AMD EPYC 9755, Intel Xeon).", "RPBE single point in our DFT code, with a search for lower electronic states, 4 runs (100 to 108 atoms): 32 to 109 s each on 16 vCPUs (AMD EPYC, Intel Xeon).", "HSE06-D3(BJ) single point in our DFT code, with a search for lower electronic states (105 atoms): 20 s on one H200.", "ωB97M-V single point in our DFT code, with a search for lower electronic states (105 atoms): 47 s on one H200.", "HSE06-D3(BJ) single point in our DFT code, with a search for lower electronic states, 3 runs (100 to 108 atoms): 699 to 1,756 s each on 16 vCPUs (Intel Xeon).", "ωB97M-V single point in our DFT code, with a search for lower electronic states, 3 runs (100 to 108 atoms): 3,264 to 4,780 s each on 16 vCPUs (AMD EPYC 9755, Intel Xeon).", "search for a molecule's low forms with the learned potential OrbMol-v2, 6 runs (2 to 13 atoms): 12 to 25 s each on 8 vCPUs (AMD EPYC, Intel Xeon).", "r²SCAN+rVV10 relaxation of a molecule in our DFT code, with the learned potential OrbMol-v2 choosing the steps, 6 runs (2 to 13 atoms): 12 to 35 s each on 16 vCPUs (AMD EPYC).", "r²SCAN+rVV10 single point of a molecule in our DFT code, with a search for lower electronic states, 6 runs (2 to 13 atoms): 32 to 143 s each on 8 vCPUs (AMD EPYC).", "rev-vdW-DF2 single point of a molecule in our DFT code, with a search for lower electronic states, 6 runs (2 to 13 atoms): 18 to 39 s each on 8 vCPUs (AMD EPYC).", "RPBE single point of a molecule in our DFT code, with a search for lower electronic states, 6 runs (2 to 13 atoms): 9 to 23 s each on 8 vCPUs (AMD EPYC).", "HSE06-D3(BJ) single point of a molecule in our DFT code, with a search for lower electronic states, 4 runs (2 to 13 atoms): 19 to 41 s each on 8 vCPUs (AMD EPYC).", "ωB97M-V single point of a molecule in our DFT code, with a search for lower electronic states, 2 runs (2 to 5 atoms): 66 to 72 s each on 8 vCPUs (AMD EPYC).", "HSE06-D3(BJ) single point of a molecule in our DFT code, with a search for lower electronic states, 2 runs (5 to 8 atoms): 11 to 14 s each on one H200.", "ωB97M-V single point of a molecule in our DFT code, with a search for lower electronic states, 3 runs (8 to 13 atoms): 19 to 20 s each on one H200.", "ωB97M-V single point of a molecule in our DFT code, with a search for lower electronic states (5 atoms): 17 s on one H100.", "a run of our DFT code that needed more memory, 2 runs (10 to 13 atoms): 31 to 49 s each on 8 vCPUs (AMD EPYC)."]}